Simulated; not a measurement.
{"formula": "YPd2Cu", "space_group": "I4/mmm", "property": "electric field gradients and quadrupole couplings", "method": {"name": "r²SCAN", "program": "our DFT code", "known_error": "In our tests on 74 crystals, 83 quadrupole couplings of various elements lay typically 10% from the measured ones, and within 25% four times in five, though small ones can be far off."}, "notes": ["The gradients are for atoms at rest. Vzz is the tensor's principal value of largest size. A coupling is the size of eQVzz/h, for the isotope's tabulated quadrupole moment Q (Stone, IAEA, INDC(NDS)-0833, 2021).", "The gradient at Pd is what is left of large parts that cancel. In our repeats of gradients over 0.3 × 10²¹ V/m² that passed our other checks, our DFT code's and VASP's sizes differed by over a quarter at 3 of 36 sites of Pd and 12 of 55 of Pt."], "caution": "Some of these results are doubtful; see the notes after them.", "values": {"sites": {"Y": {"Vzz_1e21_V_per_m2": -3.6, "asymmetry": 0.0}, "Pd": {"Vzz_1e21_V_per_m2": 9.99, "asymmetry": 0.0, "isotope": "105Pd", "quadrupole_coupling_size_MHz": 160, "highest_NQR_line_MHz": 47.9}, "Cu": {"Vzz_1e21_V_per_m2": -6.19, "asymmetry": 0.0, "Vzz_axis": "along c", "isotope": "63Cu", "quadrupole_coupling_size_MHz": 32.9, "highest_NQR_line_MHz": 16.5}}}, "structure": {"cell": {"a": 4.175, "c": 7.756}, "sites": [["Y", "2a", 0, 0, 0], ["Pd", "4d", 0, 0.5, 0.25], ["Cu", "2b", 0, 0, 0.5]], "relaxed_in": "r²SCAN", "starting_structure": "a calculated one from the Alexandria database"}, "ground_state": {"method": "r²SCAN", "program": "our DFT code", "energy_above_hull_meV_per_atom": 84, "magnetic_order": "none"}, "notes_on_the_results": {"notes": ["By Löwdin's projections, Cu's d orbitals hold 9.77 electrons, and dxy + dx²−y² − (dxz + dyz)/2 − dz² is −0.03, with z along the axis of Vzz. These counts move charge from anions to cations, so they compare only between sites with like neighbours, and to about 0.03 electron. A positive imbalance makes Vzz more positive, but uneven p orbitals, which aren't counted, often outweigh it.", "At Y and Pd, a coarser mesh of k-points may change the gradient by up to a quarter, or by 0.04 × 10²¹ V/m² where it is small."]}, "run_times": {"this_property": ["Our DFT code, r²SCAN single point with electric field gradients (4 atoms, 16,000 k-points): 17 s on 16 vCPUs (AMD EPYC).", "Our DFT code, r²SCAN single point with electric field gradients (4 atoms, 6,400 k-points): 58 s on 4 vCPUs (Intel Xeon).", "Our DFT code, r²SCAN single point (4 atoms, 3,456 k-points): 47 s on 4 vCPUs (Intel Xeon).", "Together these used 12 vCPU-minutes."]}}